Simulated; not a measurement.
{"formula": "Ca2CuAu3Ge4", "space_group": "P-4m2", "property": "Mössbauer parameters", "of": {"nucleus": "197Au"}, "method": {"name": "r²SCAN", "program": "dft", "known_error": "Those of linear gold(I) were 11 to 38% too small, and those of square-planar gold(III) up to 1.9 mm/s off, most of all where the measured one is near zero."}, "notes": ["Spin–orbit coupling is left out, which can move the gradients at and beside Au. In our tests it moved some heavy elements' by next to nothing, and Bi's in Bi₂Se₃ by over half.", "The line was fitted to shifts from −1.47 to +2.45 mm/s, so one outside that range may be further off."], "caution": "Some of these results are doubtful; see the notes after them.", "values": {"sites": {"Au1": {"isomer_shift_mm_per_s": null, "quadrupole_splitting_mm_per_s": -0.37, "Vzz_1e21_V_per_m2": -3.52, "asymmetry": 0, "Vzz_axis": "along c"}, "Au2": {"isomer_shift_mm_per_s": null, "quadrupole_splitting_mm_per_s": -1.28, "Vzz_1e21_V_per_m2": -12.1, "asymmetry": 0.05, "Vzz_axis": "along c (towards a neighbouring Ge)"}}}, "structure": {"cell": {"a": 4.253, "c": 10.93}, "sites": [["Ca", "2g", 0, 0.5, 0.2356], ["Cu", "1a", 0, 0, 0], ["Au", "1b", 0.5, 0.5, 0], ["Au", "2g", 0, 0.5, 0.6441], ["Ge", "1c", 0.5, 0.5, 0.5], ["Ge", "1d", 0, 0, 0.5], ["Ge", "2g", 0, 0.5, 0.8721]], "relaxed_in": "r²SCAN", "starting_structure": "a calculated one from the Alexandria database"}, "ground_state": {"method": "r²SCAN", "program": "dft", "energy_above_hull_meV_per_atom": 58, "magnetic_order": "none"}, "notes_on_the_results": {"notes": ["The parameters are for atoms at rest. Velocities are for the γ ray of 77.3 keV. The splitting has the sign of eQVzz, for the ground level's tabulated quadrupole moment Q of +547 mb (Stone, IAEA, INDC(NDS)-0833, 2021). A site's number counts its element's sites in the structure's order.", "At Au1 the isomer shift comes out as +2.82 mm/s.", "At Au1, a coarser mesh of k-points changes the quadrupole splitting by 0.04 mm/s.", "At Au2 the isomer shift comes out as +3.78 mm/s.", "By Löwdin's projections in the DFT code, Au1's d orbitals hold 9.58 electrons, and dxy + dx²−y² − (dxz + dyz)/2 − dz² is +0.02, with z along the axis of Vzz; Au2's d orbitals hold 9.56 electrons, and dxy + dx²−y² − (dxz + dyz)/2 − dz² is +0.03, with z along the axis of Vzz. These counts move charge from anions to cations, so they compare only between sites with like neighbours, and to about 0.03 electron. A positive imbalance makes Vzz more positive, but uneven p orbitals, which aren't counted, often outweigh it.", "The isomer shift is against a source in Pt, from the density at the nucleus by a straight line that is fitted to the measured shifts of 12 sites. It misses those by nearly a fifth of their range, so the shift isn't given as a value."]}, "run_times": {"this_property": ["r²SCAN single point with electric field gradients (10 atoms, 1,960 k-points): 2.5 min on 4 vCPUs (Intel Xeon).", "r²SCAN single point with electric field gradients on a coarser k-mesh as a check (10 atoms, 968 k-points): 78 s on 4 vCPUs (Intel Xeon).", "r²SCAN single point (10 atoms, 432 k-points): 48 s on 4 vCPUs (AMD EPYC).", "Together these used 18 vCPU-minutes."]}}